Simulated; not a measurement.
{"material": "amorphous SiO₂/largely crystalline HfO₂ with an oxide layer of 50% Eu and 50% Lu, at 10.9×10¹⁴ cations/cm²", "family": "thinner and thicker dipole layers between amorphous silica and largely crystalline hafnia", "design": {"dopant": "Eu", "codopant": "Lu", "share": 50, "cations": 12}, "added_cations_1e14_per_cm2": {"Eu": 5.44, "Lu": 5.44}, "method": "Learned potentials made this structure. NEP89 quenched the two films, and PET-MAD relaxed them, and then, with every mass set to 25 u, melted the middle of the stack at 5000 K, held it at 3200 K for 4.5 ps, cooled it to 1400 K in 9 ps and then to 100 K, and relaxed it. r²SCAN in VASP at 420 eV (PAW, Γ point, dipole correction) then relaxed it for up to 12 steps, towards 0.12 eV/Å. Atoms tagged 0 stayed where the potentials put them, and those tagged 2 moved as one body. A threshold shift is the vacuum step of a blank, which is the same stack with a layer of HfO₂, less this stack's. The learned potential is poor for open 4f shells, so it melted Y in place of Eu, and only the DFT relaxation tells the two apart. There Eu is trivalent, with its 4f electrons held in the core, so their levels are left out of the gap. Our DFT code has no PAW file of Eu, Gd or Yb with 4f in the core, so VASP calculated these cells. The undoped ones are our DFT code's. The blank's layer has as many cations as this one. What HSE06 adds to the blank is taken from a blank with eight. No cell was tested for whether bonds still join the silica to the hafnia.", "check_against_measurements": "At this dose the method failed its check. With La, Al and Y, mean shifts from the blank were 0.37 V off, where predicting no shift gives 0.29, though the three came out in the measured order. From the stack with no layer, which wasn't the check's zero, they were 0.20 V off. The measured values were interpolated or scaled from other doses, and the other elements and quantities are unchecked at this one. No measured shift was compared for Eu. No measured shift was compared for Lu.", "limits": "There is no silicon channel, gate metal or fixed charge, and the layer was put at the interface by hand. The potentials have no explicit long-range electrostatics. PET-MAD's energies favour large dipoles more than r²SCAN's do, so it probably exaggerates differences between layers. The slab's free faces can set its gap. The melt's height is fixed by an assumed volume for each oxide, which the added thickness mostly repeats.", "note": "This is one small glass. Its step scatters from glass to glass by 0.6 to 1.2 V, depending on the layer, so only the mean of many is a prediction. A state's shares are of its weight inside VASP's PAW spheres, and another division would give other shares.", "zero_of_the_shifts": "The blank only adds HfO₂ to HfO₂, which should shift nothing, yet its vacuum step lies 0.41 ± 0.05 V from that of the stack with no layer, for an unknown cause. So the zero of these shifts is unsure by about that much, and those from the blank were mostly more negative than the measured ones.", "threshold_shift_of_all_cells_V": {"mean": -0.545, "standard_error": 0.083, "cells": 128, "mean_from_the_stack_with_no_layer": -0.135}, "r2SCAN": {"vacuum_step_hafnia_less_silica_eV": -2.027, "slab_gap_eV": 3.983, "highest_filled_state_shares": {"O": 0.96, "Si": 0.0, "Hf": 0.0, "Lu": 0.03, "Eu": 0.01}, "lowest_empty_state_shares": {"O": 0.14, "Si": 0.0, "Hf": 0.86, "Lu": 0.0, "Eu": 0.0}, "threshold_shift_V": 1.015, "largest_force_left_eV_per_angstrom": 0.126, "dopants": {"Eu": {"effective_coordination_number": 6.07, "oxygen_bond_angstrom": 2.357, "share_of_its_oxygens_on_Si": 0.29, "share_of_its_oxygens_on_Hf": 0.58}, "Lu": {"effective_coordination_number": 5.45, "oxygen_bond_angstrom": 2.198, "share_of_its_oxygens_on_Si": 0.48, "share_of_its_oxygens_on_Hf": 0.41}}, "Si_O_Si_bridges": 41, "oxygens_on_one_Si": 14, "O_O_bonds": 0}, "structure_from_the_learned_potentials": {"cell_angstrom": [10.5, 10.5, 31.0], "elements": "O O Si O O O O O O Si Si O Si Si Si O O O Si O O O Si O O O Si Si O O Si O O O Si O Si O O Si O O O O O Si O Si O Si Si O O Si Si Si O O O O O Si O O O O Si Si O O O O Hf O O Hf Hf O O Hf O O O Hf O O O O O O O O O Hf O O O Hf Hf O O Hf O Hf O O Hf O Hf O Hf O O O Hf O Hf Hf O O O O O Hf Hf O Hf Hf Hf Hf O O O O O O Hf O O O O Hf O O O Lu O O Eu Eu O O Lu O O Eu O O O Lu O O Eu O O Eu O O Lu Lu Eu Lu O O", "tags": "011110111000001011111011111000010110111000100010011000110110111011010101211221211111222112112222112221111222212121111222221121121111112211222222111111111111111111111111111111", "positions_angstrom": [[4.499, 5.243, 8.302], [1.928, 2.449, 9.968], [4.772, 3.616, 12.113], [8.148, 7.106, 11.308], [9.659, 9.121, 15.803], [5.368, 9.921, 8.132], [3.547, 2.52, 14.798], [8.848, 7.076, 14.367], [9.058, 9.348, 13.295], [0.792, 3.009, 8.953], [7.914, 2.068, 6.678], [8.447, 5.785, 8.812], [2.76, 0.124, 5.938], [0.438, 2.083, 6.168], [7.709, 5.99, 10.256], [2.792, 8.955, 5.524], [1.822, 3.98, 12.06], [7.956, 4.679, 14.989], [0.622, 4.477, 13.013], [4.317, 9.78, 14.971], [2.532, 8.113, 12.135], [0.823, 3.657, 5.783], [3.795, 8.228, 11.073], [6.141, 1.064, 10.18], [7.774, 4.451, 10.834], [8.313, 1.927, 11.429], [8.485, 6.048, 15.595], [3.788, 9.513, 8.325], [1.086, 4.467, 8.234], [6.609, 2.054, 5.673], [2.963, 7.455, 6.355], [3.689, 6.752, 10.363], [4.731, 3.863, 6.048], [6.06, 2.66, 12.481], [4.754, 5.693, 9.814], [4.02, 1.155, 5.519], [2.148, 2.447, 11.58], [0.736, 6.087, 12.887], [5.198, 8.484, 11.794], [8.201, 5.135, 7.355], [9.337, 1.757, 5.925], [6.716, 5.608, 6.786], [9.875, 5.697, 16.433], [8.079, 3.522, 7.382], [2.84, 0.066, 7.557], [6.01, 0.874, 8.548], [6.192, 6.374, 9.873], [5.057, 2.26, 6.206], [9.622, 5.495, 6.584], [8.954, 3.384, 11.1], [6.796, 1.409, 11.651], [3.342, 8.028, 7.832], [1.396, 0.926, 5.478], [5.08, 5.308, 6.773], [9.819, 8.398, 14.353], [4.373, 5.838, 14.439], [7.493, 1.018, 7.869], [1.384, 1.397, 12.502], [3.733, 2.368, 11.967], [1.676, 6.366, 6.372], [4.775, 4.34, 10.697], [5.31, 8.512, 15.267], [9.94, 3.186, 9.833], [4.261, 6.503, 5.975], [3.507, 9.393, 9.939], [9.728, 3.927, 12.409], [0.707, 5.04, 6.722], [1.824, 7.231, 13.278], [0.707, 1.94, 7.75], [8.667, 3.089, 17.775], [5.08, 1.998, 7.818], [6.752, 0.256, 12.806], [9.044, 4.73, 23.983], [5.823, 10.118, 18.297], [7.486, 9.83, 20.17], [3.792, 2.143, 25.089], [7.292, 2.144, 25.091], [8.297, 0.326, 17.253], [5.541, 6.092, 25.464], [2.067, 9.224, 19.975], [1.824, 8.854, 17.984], [3.692, 10.461, 19.713], [7.164, 2.117, 19.6], [9.321, 9.006, 20.292], [0.288, 8.867, 23.707], [9.045, 3.288, 25.513], [3.792, 8.866, 23.704], [9.476, 8.305, 18.422], [0.282, 10.459, 19.754], [3.796, 6.144, 23.505], [5.569, 4.965, 21.862], [8.868, 7.428, 21.421], [7.286, 8.865, 23.706], [9.036, 9.979, 23.99], [7.29, 6.146, 23.505], [9.037, 0.844, 25.463], [2.037, 0.992, 16.705], [0.048, 6.149, 21.427], [5.54, 9.982, 23.993], [7.296, 3.616, 23.697], [2.041, 3.285, 25.507], [0.298, 1.304, 21.391], [5.471, 10.214, 21.792], [6.818, 1.735, 17.521], [8.98, 4.918, 21.85], [0.292, 6.146, 23.504], [5.544, 4.732, 23.982], [5.54, 0.847, 25.47], [0.289, 7.389, 25.093], [9.211, 10.309, 21.916], [3.79, 7.39, 25.093], [4.691, 4.755, 13.273], [9.036, 8.534, 25.518], [5.504, 2.164, 21.587], [8.91, 3.55, 19.702], [2.023, 5.275, 21.536], [7.206, 6.246, 21.302], [0.29, 2.143, 25.087], [2.04, 6.09, 25.46], [3.794, 3.614, 23.695], [2.04, 0.844, 25.46], [0.288, 0.895, 23.504], [3.596, 7.95, 20.254], [7.263, 1.013, 21.376], [7.286, 7.39, 25.094], [7.337, 4.924, 19.762], [1.987, 3.861, 19.869], [2.04, 9.977, 23.988], [5.474, 9.063, 20.088], [4.021, 6.316, 21.362], [0.724, 7.794, 20.482], [0.357, 2.685, 19.742], [7.162, 1.941, 15.439], [5.664, 7.514, 21.628], [3.798, 0.895, 23.506], [2.04, 8.533, 25.516], [3.712, 1.252, 21.365], [2.017, 10.274, 21.803], [7.287, 0.896, 23.507], [0.292, 3.615, 23.693], [5.537, 8.537, 25.522], [2.044, 4.729, 23.982], [9.04, 6.092, 25.462], [5.543, 3.29, 25.508], [5.682, 3.635, 17.831], [5.527, 3.621, 20.033], [4.961, 8.033, 16.784], [0.918, 8.233, 14.188], [3.658, 3.258, 16.859], [0.125, 10.478, 17.287], [2.906, 6.497, 14.238], [8.956, 2.253, 21.355], [1.565, 1.764, 14.565], [7.43, 6.685, 16.639], [2.026, 2.387, 21.653], [0.598, 6.565, 17.945], [2.015, 4.626, 18.025], [0.707, 3.799, 14.506], [4.955, 1.41, 16.694], [5.242, 1.319, 14.488], [4.447, 5.221, 15.929], [10.385, 5.254, 19.612], [5.695, 5.917, 17.751], [4.227, 5.362, 19.64], [10.1, 1.378, 15.404], [7.47, 8.766, 17.48], [6.813, 9.16, 15.155], [6.527, 7.487, 19.236], [8.364, 0.271, 14.829], [9.353, 3.404, 15.788], [3.766, 10.129, 17.224], [7.11, 8.338, 12.64], [3.576, 2.661, 19.641], [5.403, 7.165, 14.294]]}, "structure_after_r2SCAN": {"cell_angstrom": [10.5, 10.5, 31.0], "elements": "O O Si O O O O O O Si Si O Si Si Si O O O Si O O O Si O O O Si Si O O Si O O O Si O Si O O Si O O O O O Si O Si O Si Si O O Si Si Si O O O O O Si O O O O Si Si O O O O Hf O O Hf Hf O O Hf O O O Hf O O O O O O O O O Hf O O O Hf Hf O O Hf O Hf O O Hf O Hf O Hf O O O Hf O Hf Hf O O O O O Hf Hf O Hf Hf Hf Hf O O O O O O Hf O O O O Hf O O O Lu O O Eu Eu O O Lu O O Eu O O O Lu O O Eu O O Eu O O Lu Lu Eu Lu O O", "tags": "011110111000001011111011111000010110111000100010011000110110111011010101211221211111222112112222112221111222212121111222221121121111112211222222111111111111111111111111111111", "positions_angstrom": [[4.499, 5.243, 8.302], [1.943, 2.419, 9.916], [4.74, 3.561, 12.017], [8.174, 7.149, 11.235], [9.524, 9.127, 15.638], [5.368, 9.921, 8.132], [3.462, 2.423, 14.59], [8.714, 7.136, 14.134], [9.037, 9.41, 13.127], [0.792, 3.009, 8.953], [7.914, 2.068, 6.678], [8.447, 5.785, 8.812], [2.76, 0.124, 5.938], [0.438, 2.083, 6.168], [7.714, 6.0, 10.24], [2.792, 8.955, 5.524], [1.855, 3.882, 12.034], [7.823, 4.705, 14.68], [0.656, 4.448, 12.941], [4.211, 9.738, 14.702], [2.51, 8.158, 12.095], [0.823, 3.657, 5.783], [3.786, 8.242, 11.051], [6.126, 1.068, 10.165], [7.791, 4.478, 10.856], [8.311, 1.938, 11.385], [8.348, 6.058, 15.318], [3.788, 9.513, 8.325], [1.086, 4.467, 8.234], [6.609, 2.054, 5.673], [2.963, 7.455, 6.355], [3.69, 6.738, 10.393], [4.731, 3.863, 6.048], [6.05, 2.664, 12.423], [4.748, 5.685, 9.809], [4.02, 1.155, 5.519], [2.17, 2.354, 11.51], [0.741, 6.049, 12.723], [5.196, 8.508, 11.753], [8.201, 5.135, 7.355], [9.337, 1.757, 5.925], [6.716, 5.608, 6.786], [9.754, 5.677, 16.102], [8.079, 3.522, 7.382], [2.84, 0.066, 7.557], [6.01, 0.874, 8.548], [6.184, 6.368, 9.9], [5.057, 2.26, 6.206], [9.622, 5.495, 6.584], [8.956, 3.394, 11.083], [6.799, 1.43, 11.602], [3.342, 8.028, 7.832], [1.396, 0.926, 5.478], [5.08, 5.308, 6.773], [9.734, 8.422, 14.188], [4.292, 5.8, 14.286], [7.493, 1.018, 7.869], [1.388, 1.299, 12.403], [3.763, 2.265, 11.847], [1.676, 6.366, 6.372], [4.768, 4.287, 10.61], [5.206, 8.475, 15.005], [9.95, 3.207, 9.833], [4.261, 6.503, 5.975], [3.497, 9.405, 9.93], [9.744, 3.867, 12.411], [0.707, 5.04, 6.722], [1.772, 7.225, 13.168], [0.707, 1.94, 7.75], [8.547, 3.169, 17.49], [5.08, 1.998, 7.818], [6.74, 0.27, 12.74], [8.844, 4.73, 23.693], [5.551, 9.894, 18.167], [7.315, 9.801, 19.94], [3.592, 2.143, 24.799], [7.092, 2.144, 24.801], [8.108, 0.364, 17.028], [5.341, 6.092, 25.174], [1.883, 9.209, 19.763], [1.644, 8.86, 17.783], [3.478, 10.44, 19.513], [7.039, 2.112, 19.326], [9.154, 8.986, 20.098], [0.088, 8.867, 23.417], [8.845, 3.288, 25.223], [3.592, 8.866, 23.414], [9.334, 8.304, 18.249], [0.112, 10.449, 19.549], [3.596, 6.144, 23.215], [5.381, 4.937, 21.581], [8.675, 7.397, 21.174], [7.086, 8.865, 23.416], [8.836, 9.979, 23.7], [7.09, 6.146, 23.215], [8.837, 0.844, 25.173], [1.93, 1.073, 16.535], [-0.154, 6.134, 21.155], [5.34, 9.982, 23.703], [7.096, 3.616, 23.407], [1.841, 3.286, 25.217], [0.112, 1.314, 21.133], [5.288, 10.205, 21.55], [6.775, 1.896, 17.207], [8.786, 4.898, 21.567], [0.092, 6.147, 23.214], [5.344, 4.732, 23.692], [5.34, 0.847, 25.18], [0.089, 7.389, 24.803], [9.022, 10.327, 21.657], [3.59, 7.39, 24.803], [4.579, 4.706, 13.145], [8.836, 8.534, 25.228], [5.332, 2.125, 21.293], [8.751, 3.563, 19.462], [1.825, 5.252, 21.293], [6.998, 6.254, 21.001], [0.09, 2.143, 24.797], [1.84, 6.09, 25.17], [3.594, 3.614, 23.405], [1.84, 0.844, 25.17], [0.088, 0.895, 23.214], [3.394, 7.908, 20.01], [7.094, 0.999, 21.083], [7.086, 7.39, 24.804], [7.145, 4.88, 19.5], [1.828, 3.844, 19.636], [1.84, 9.978, 23.698], [5.275, 8.994, 19.924], [3.818, 6.275, 21.102], [0.549, 7.816, 20.343], [0.178, 2.682, 19.489], [7.127, 2.011, 15.179], [5.432, 7.469, 21.439], [3.598, 0.895, 23.216], [1.84, 8.533, 25.226], [3.525, 1.237, 21.098], [1.828, 10.281, 21.563], [7.087, 0.896, 23.217], [0.092, 3.616, 23.403], [5.337, 8.537, 25.232], [1.844, 4.73, 23.692], [8.84, 6.092, 25.172], [5.343, 3.29, 25.218], [5.551, 3.593, 17.617], [5.359, 3.579, 19.786], [4.842, 7.978, 16.514], [0.825, 8.178, 14.089], [3.482, 3.175, 16.681], [-0.027, 10.554, 17.136], [2.83, 6.49, 14.149], [8.776, 2.25, 21.097], [1.47, 1.733, 14.426], [7.337, 6.665, 16.414], [1.846, 2.38, 21.384], [0.47, 6.577, 17.646], [1.823, 4.574, 17.807], [0.719, 3.798, 14.445], [4.954, 1.324, 16.462], [5.147, 1.26, 14.3], [4.345, 5.154, 15.756], [10.193, 5.257, 19.357], [5.582, 5.88, 17.547], [4.002, 5.281, 19.414], [9.978, 1.404, 15.193], [7.311, 8.767, 17.295], [6.705, 9.145, 14.926], [6.41, 7.405, 19.147], [8.26, 0.283, 14.638], [9.22, 3.426, 15.474], [3.628, 10.045, 17.002], [7.116, 8.368, 12.515], [3.402, 2.627, 19.383], [5.338, 7.094, 14.094]]}, "run_times": ["melt and quench of 2 cells with the learned potential PET-MAD, 64 runs (174 atoms): 2,977 to 5,186 s each on 4 vCPUs (AMD EPYC, Intel Xeon).", "r²SCAN relaxation in VASP, 128 runs (174 atoms): 2,202 to 7,858 s each on 16 vCPUs (AMD EPYC, Intel Xeon).", "HSE06 single point in VASP, 4 runs (174 atoms): 1,638 to 2,605 s each on 16 vCPUs (AMD EPYC, Intel Xeon)."]}